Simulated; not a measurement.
{"formula": "PtGe", "space_group": "Pnma", "property": "relaxed structure and ground state", "method": {"name": "PBE+D3", "program": "dft", "in_general": "The crystal is relaxed with density functional theory in a plane-wave PAW code, using PBE+D3, with spin. That is PBE, a GGA functional, with the D3(BJ) correction for dispersion forces. DFT starts from a learned potential's guess (PET-MAD or PET-OMat) where that lies near the starting structure, and from the starting structure too where the guess goes far. A few collinear magnetic orders are tried wherever a moment survives, and the relaxation keeps the starting symmetry unless such an order lowers it. All this is at 0 K, for perfectly ordered crystals, without zero-point energy, spin–orbit coupling or a Hubbard U."}, "structure": {"cell": {"a": 5.765, "b": 3.706, "c": 6.098}, "sites": [["Pt", "4c", -0.0016, 0.25, 0.1911], ["Ge", "4c", 0.3158, 0.25, 0.9123]], "relaxed_in": "PBE+D3", "starting_structure": "a measured one from the Crystallography Open Database", "before_relaxation": {"space_group": "Pnma", "cell": {"a": 5.719, "b": 3.697, "c": 6.084}, "sites": [["Pt", "4c", 0.0005, 0.25, 0.1908], ["Ge", "4c", 0.315, 0.25, 0.91]]}}, "values": {"volume_Å3_per_atom": 16.29, "density_g_per_cm3": 13.65, "formation_energy_eV_per_atom": -0.489, "band_gap_eV": 0.0, "magnetic_order": "none"}, "measured": ["Measured at an unlisted temperature: a = 5.719 Å, b = 3.697 Å and c = 6.084 Å (Graeber et al., Acta Crystallographica B 29, 1991, 1973; COD 2107071). The relaxed volume is 1.3% larger. In the measured cell, the relaxed fractional coordinates put every atom within 0.02 Å of its measured place."], "notes_on_the_results": {"notes": ["Relaxed PtGe: space group Pnma, 8 atoms in the primitive cell, 16.29 Å³ per atom, 13.65 g/cm³", "Neighbours: Pt has 6 Ge at 2.50 to 2.67 Å and 4 Pt (2 at 2.97 and 2 at 2.98 Å). Ge has 6 Pt at 2.50 to 2.67 Å. The shortest Ge–Ge distance is 3.02 Å.", "Formation energy: −0.489 eV per atom, from fcc Pt (space group Fm-3m) and Ge (space group Fd-3m).", "Magnetism: no moments. No lower state came from starting with parallel spins.", "Band gap (PBE+D3): none, so it is a metal. Its electrons could fill whole bands, but these overlap the next by at least 1.51 eV. The density of states at the Fermi level, averaged over about 0.1 eV, is 0.25 per eV per atom."]}, "run_times": {"this_calculation": ["PBE+D3 single point, 5 runs (8 atoms): from 4 s (72 k-points, spin-polarised) to 16 s (648 k-points) on 4 vCPUs, summing to 45 s.", "PBE+D3 relaxation (8 atoms, 300 k-points, 5 steps): 17 s on 4 vCPUs (Intel Xeon).", "PBE+D3 relaxation (8 atoms, 648 k-points, 5 steps): 7 s on 16 vCPUs (Intel Xeon).", "PBE+D3 single point with band energies (8 atoms, 350 k-points, bands at 271 k-points): 20 s on 4 vCPUs (Intel Xeon).", "s-dftd3, D3 dispersion energies at several volumes (8 atoms): 1 s on 4 vCPUs (AMD EPYC).", "Together these used 7.4 vCPU-minutes."]}}